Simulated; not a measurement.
{"formula": "Nb6V3Ni3C2", "space_group": "Imm2", "property": "relaxed structure and formation energy", "method": {"name": "r²SCAN", "program": "dft", "known_error": "On alloys and other crystals with few anions or none in our tests, it missed measured formation enthalpies by 0.05 eV per atom and volumes by 1.5% on average. Its competing phases and elements may have used any of our builds. Put on one zero, their energies agreed within 0.13 meV per atom in nine of ten, but about one magnetic run in fifty ended in another state."}, "notes": ["A learned potential took the relaxation's first steps, and DFT finished it. No distortion of lower symmetry was looked for, except any that an order of spins or orbitals brings, so the crystal may be unstable against one.", "The hull is built from a list of measured and predicted phases of these elements, in the same method. Most of those were relaxed by a learned potential and then loosely by DFT, which in a few left the potential's cell as it was.", "In our tests the cohesive energies of 22 transition metals missed by 0.4 eV per atom on average, and a compound carries its elements' errors in proportion.", "The states at the Fermi level are averaged over about 0.1 eV.", "A label such as Nb1 counts that element's sites, in the structure's order.", "Our list of phases has no other structure of this formula, so none was compared.", "The relaxed crystal is itself among the listed phases, one from the Materials Project."], "structure": {"cell": {"a": 8.131, "b": 8.15, "c": 11.531}, "sites": [["Nb", "2a", 0, 0, 0], ["Nb", "2a", 0, 0, 0.379], ["Nb", "2b", 0, 0.5, 0.1314], ["Nb", "2b", 0, 0.5, 0.7489], ["Nb", "8e", 0.1907, 0.1901, 0.1846], ["Nb", "8e", 0.1904, 0.3109, 0.9346], ["V", "4c", 0.2404, 0, 0.8126], ["V", "4d", 0, 0.2516, 0.5661], ["V", "4d", 0, 0.3381, 0.3549], ["Ni", "4c", 0.1569, 0, 0.6075], ["Ni", "4c", 0.3469, 0, 0.0138], ["Ni", "4d", 0, 0.1533, 0.7609], ["C", "4c", 0.2486, 0, 0.309], ["C", "4d", 0, 0.2494, 0.0607]], "relaxed_in": "r²SCAN", "before_relaxation": {"source": "a calculated one from the Materials Project", "space_group": "Imm2", "cell": {"a": 8.171, "b": 8.195, "c": 11.604}, "sites": [["Nb", "2a", 0, 0, 0], ["Nb", "2a", 0, 0, 0.3778], ["Nb", "2b", 0, 0.5, 0.1296], ["Nb", "2b", 0, 0.5, 0.7498], ["Nb", "8e", 0.191, 0.1896, 0.1844], ["Nb", "8e", 0.1908, 0.3107, 0.9346], ["V", "4c", 0.2422, 0, 0.8123], ["V", "4d", 0, 0.2522, 0.5663], ["V", "4d", 0, 0.3379, 0.3551], ["Ni", "4c", 0.1576, 0, 0.607], ["Ni", "4c", 0.3462, 0, 0.0141], ["Ni", "4d", 0, 0.1548, 0.7617], ["C", "4c", 0.2486, 0, 0.3093], ["C", "4d", 0, 0.2494, 0.0606]]}}, "values": {"formation_energy_eV_per_atom": -0.381, "energy_above_hull_meV_per_atom": 0, "cohesive_energy_eV_per_atom": 6.22, "band_gap_eV": 0.0, "states_at_fermi_level_per_eV_per_atom": 0.6, "unenhanced_sommerfeld_coefficient_mJ_per_K2_per_mol_of_atoms": 1.42, "density_g_per_cm3": 7.91, "volume_Å3_per_atom": 13.64, "magnetic_order": "none", "dimensions_of_bonding": 3, "is_polar": true, "nearest_neighbours_Å": {"Nb–C": 2.15, "V–Ni": 2.38, "V–V": 2.53}, "neighbours": {"Nb1 and Nb4": "2 C at 2.15 to 2.16 Å (142 to 143° apart), 4 Ni at 2.82 to 3.03 Å, 2 V at 2.91 to 2.92 Å and 8 Nb at 3.05 to 3.06 Å", "Nb2 and Nb3": "2 C at 2.18 to 2.20 Å (136 to 137° apart), 4 V at 2.77 to 2.98 Å, 2 Ni at 2.80 to 2.93 Å and 8 Nb at 3.02 to 3.15 Å", "Nb5 and Nb6": "2 C at 2.16 to 2.18 Å (139 to 140° apart), 3 V at 2.78 to 2.98 Å, 3 Ni at 2.81 to 2.98 Å and 8 Nb at 3.02 to 3.15 Å", "V1": "4 Ni (2 at 2.40, 1 at 2.46 and 1 at 2.48 Å), 2 V at 2.54 Å and 6 Nb at 2.91 to 2.98 Å [icosahedron]", "V2": "5 Ni (1 at 2.38, 2 at 2.45 and 2 at 2.46 Å), 1 V at 2.53 Å and 6 Nb (2 at 2.90, 1 at 2.92 and 3 at 2.98 Å) [icosahedron]", "V3": "4 V (1 at 2.53, 2 at 2.54 and 1 at 2.64 Å), 2 Ni at 2.58 Å and 6 Nb at 2.77 to 2.94 Å [icosahedron]", "Ni1": "3 V at 2.46 Å, 3 Ni (2 at 2.51 and 1 at 2.55 Å) and 6 Nb at 2.80 to 2.95 Å [icosahedron]", "Ni2": "5 V (2 at 2.45, 1 at 2.48 and 2 at 2.58 Å), 1 Ni at 2.49 Å and 6 Nb (2 at 2.81, 1 at 2.82 and 3 at 2.98 Å) [icosahedron]", "Ni3": "3 V (1 at 2.38 and 2 at 2.40 Å), 3 Ni (1 at 2.50 and 2 at 2.51 Å) and 6 Nb at 2.83 to 3.03 Å [icosahedron]", "C1 and C2": "6 Nb at 2.15 to 2.20 Å [CNb₆ octahedron]"}, "lowest_mixture_of_other_formulas": [{"formula": "Nb4Ni2C", "space_group": "Fd-3m", "share_of_atoms": 0.5, "formation_energy_eV_per_atom": -0.399, "structure_is_from": "the Materials Project"}, {"formula": "V3Ni", "space_group": "Pm-3n", "share_of_atoms": 0.286, "formation_energy_eV_per_atom": -0.17, "structure_is_from": "the Materials Project"}, {"formula": "Nb2C", "space_group": "Pnma", "share_of_atoms": 0.214, "formation_energy_eV_per_atom": -0.591, "structure_is_from": "the Materials Project"}], "energy_above_that_mixture_meV_per_atom": -6}, "notes_on_the_results": {"notes": ["The formation energy is relative to bcc Nb, bcc V, ferromagnetic fcc Ni and graphite.", "No lower state came from starting with parallel or opposed spins."]}, "run_times": {"relaxation_and_ground_state": ["The learned potential PET-OMat, first guess at the structure, which DFT may not use (28 atoms): 10 s on 4 vCPUs (AMD EPYC).", "r²SCAN single point, 9 runs (28 atoms): from 64 s (108 k-points, light settings) to 4.2 min (108 k-points, spin-polarised, light settings) on 4 vCPUs, summing to 19 min.", "r²SCAN single point (56 atoms, 54 k-points, spin-polarised, light settings): 1.7 min on 16 vCPUs (AMD EPYC).", "r²SCAN single point (56 atoms, 54 k-points, spin-polarised, light settings): 6 s on one H100 GPU.", "r²SCAN relaxation (28 atoms, 5×5×5 k-mesh, 6 steps): 3.8 min on 4 vCPUs (Intel Xeon 6975P-C).", "r²SCAN single point with band energies (28 atoms, 5×5×5 k-mesh, bands at 95 k-points): 2.8 min on 4 vCPUs (Intel Xeon 6975P-C).", "Together these used 2.2 vCPU-hours and 6 s of an H100."]}}